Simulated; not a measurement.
{"formula": "LaCu7O12", "space_group": "Im-3", "property": "relaxed structure and formation energy", "method": {"name": "r²SCAN", "program": "dft", "known_error": "On oxides and halides in our tests, it missed measured formation enthalpies by 0.07 eV per atom and volumes by 1% on average. Its competing phases and elements may have used any of our builds. Put on one zero, their energies agreed within 0.13 meV per atom in nine of ten, but about one magnetic run in fifty ended in another state."}, "notes": ["A learned potential took the relaxation's first steps, and DFT finished it. No distortion of lower symmetry was looked for, except any that an order of spins or orbitals brings, so the crystal may be unstable against one.", "The hull is built from a list of measured and predicted phases of these elements, in the same method. Most of those were relaxed by a learned potential and then loosely by DFT, which in a few left the potential's cell as it was.", "In our tests the cohesive energies of 22 transition metals missed by 0.4 eV per atom on average, and a compound carries its elements' errors in proportion.", "A label such as Cu1 counts that element's sites, in the structure's order.", "The formation energy is relative to double hcp La, fcc Cu and O₂ molecules.", "Our list of phases has no other structure of this formula, so none was compared.", "Its gap is called direct or indirect in the zone of the magnetic cell, which is twice as large as the crystal's primitive cell and folds its bands.", "r²SCAN can choose the wrong magnetic order, or give one to a crystal that really has none."], "caution": "Some of these results are doubtful; see the notes after them.", "structure": {"cell": {"a": 7.291}, "sites": [["La", "2a", 0, 0, 0], ["Cu", "6b", 0, 0.5, 0.5], ["Cu", "8c", 0.25, 0.25, 0.25], ["O", "24g", 0, 0.1723, 0.3132]], "relaxed_in": "r²SCAN", "before_relaxation": {"source": "a calculated one from the Alexandria database", "space_group": "Im-3", "cell": {"a": 7.378}, "sites": [["La", "2a", 0, 0, 0], ["Cu", "6b", 0, 0.5, 0.5], ["Cu", "8c", 0.25, 0.25, 0.25], ["O", "24g", 0, 0.1723, 0.3116]]}}, "values": {"formation_energy_eV_per_atom": -1.036, "energy_above_hull_meV_per_atom": 4, "cohesive_energy_eV_per_atom": 4.3, "band_gap_eV": 0.38, "gap_is_direct": false, "least_direct_gap_eV": 0.64, "density_g_per_cm3": 6.65, "volume_Å3_per_atom": 9.69, "magnetic_order": "antiferromagnetic", "kind_of_order_is_decided_in_this_method": true, "net_moment_μB_per_formula_unit": 0.0, "dimensions_of_bonding": 3, "is_polar": false, "nearest_neighbours_Å": {"Cu–O": 1.85, "La–O": 2.61}, "neighbours": {"La": "12 O at 2.61 Å [LaO₁₂ icosahedron]", "Cu1": "4 O at 1.85 Å [CuO₄ square, angles 85 to 95°]", "Cu2": "6 O at 1.96 Å [CuO₆ octahedron]", "O": "3 Cu (1 at 1.85 and 2 at 1.96 Å) and 1 La at 2.61 Å"}, "shortest_distances_of_other_pairs_Å": {"La–Cu": 3.16, "Cu–Cu": 3.16}, "lowest_mixture_of_other_formulas": [{"formula": "Cu3O4", "space_group": "P2_1/c", "share_of_atoms": 0.583, "formation_energy_eV_per_atom": -0.668, "structure_is_by_analogy": true}, {"formula": "LaCu2O4", "space_group": "C2/c", "share_of_atoms": 0.35, "formation_energy_eV_per_atom": -1.852, "structure_is_from": "the Materials Project"}, {"formula": "O2", "space_group": "C2/m", "share_of_atoms": 0.067, "formation_energy_eV_per_atom": -0.028, "structure_is_from": "the Materials Project"}], "energy_above_that_mixture_meV_per_atom": 4}, "notes_on_the_results": {"notes": ["Through its 12 O, La shares faces with 8 Cu, and edges with 6 Cu. Through its 4 O, Cu1 shares edges with 2 La, and corners with 8 Cu (Cu–O–Cu 112°). Through its 6 O, Cu2 shares faces with 2 La, and corners with 12 Cu (Cu–O–Cu 112 to 136°).", "The relaxed crystal is itself among the listed phases, one built by analogy.", "Without a U, the gap in r²SCAN of a compound with moments on an open d shell can be several times too narrow."]}, "run_times": {"relaxation_and_ground_state": ["The learned potential PET-MAD, first guess at the structure, which DFT may not use (20 atoms): 7 s on 4 vCPUs (AMD EPYC).", "r²SCAN single point, 7 runs (20 atoms): from 9 s (6×6×6 k-mesh, light settings) to 19 s (8×8×8 k-mesh) on 4 vCPUs (AMD EPYC), summing to 99 s.", "r²SCAN single point, 6 runs (spin-polarised): from 12 s (20 atoms, 6×6×6 k-mesh, light settings) to 49 s (40 atoms, 108 k-points, light settings) on 16 vCPUs (AMD EPYC), summing to 2.2 min.", "r²SCAN relaxation, 4 runs (5 steps): from 8 s (20 atoms, 6×6×6 k-mesh) to 23 s (40 atoms, 54 k-points, spin-polarised) on 16 vCPUs (AMD EPYC), summing to 52 s.", "r²SCAN single point with band energies, 4 runs (40 atoms, 5×5×5 k-mesh, spin-polarised): from 24 s (bands at 15 k-points) to 34 s (bands at 27 k-points) on 16 vCPUs (AMD EPYC), summing to 2.0 min.", "Together these used 89 vCPU-minutes."]}}